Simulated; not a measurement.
{"formula": "Ca3AsN", "space_group": "Pnma", "property": "point defect", "of": {"defect": "O on N's site"}, "method": {"name": "HSE06 supercell at one k-point, with the atoms held where r²SCAN left them after a search in PBEsol, and corrected for its size", "program": "VASP 6.6.1, with our DFT code for the band gap and the permittivities, and pydefect 0.10.1 for the correction"}, "notes": ["Charges from +1 to −1 were calculated, in a supercell of 60 atoms whose images lie 9.5 Å apart. There, at one mean-value k-point, away from Γ, VASP relaxed ten defect structures with PBEsol, and then, with r²SCAN, the best at each charge that the defect held. A relaxation stops, often at its first step in the second functional, once it is predicted to gain under 4 meV more in the first or 8 meV in the second, and that gain is counted. One that runs out of steps may have up to 50 meV left. The size correction (after Kumagai and Oba) uses a static permittivity of 23 to 26 by axis.", "Only the nearest neighbours are listed, so longer bonds may be left out.", "A shallow level's depth isn't the hybrid's own, since the model takes its mass and permittivity from the study in r²SCAN.", "The remaining notes are on the crystal's structure and ground state.", "The gap in r²SCAN is typically 20 to 30% too narrow, by our tests."], "caution": "Some of these results are doubtful; see the notes after them.", "structure": {"cell": {"a": 6.699, "b": 9.502, "c": 6.701}, "sites": [["Ca", "4c", 0.0062, 0.25, 0.0396], ["Ca", "8d", 0.2186, 0.0204, 0.7186], ["As", "4c", 0.4834, 0.25, -0.0019], ["N", "4a", 0, 0, 0]], "relaxed_in": "r²SCAN", "starting_structure": "a measured one from the Crystallography Open Database"}, "values": {"host_band_gap_eV": 1.7, "stable_charges": [1, 0], "further_charges_may_be_stable": true, "transition_levels": [{"charges": "+1/0", "above_valence_band_eV": 1.7, "below_conduction_band_eV": 0.0, "kind": "shallow donor"}]}, "ground_state": {"method": "r²SCAN", "program": "our DFT code", "energy_above_hull_meV_per_atom": 0, "magnetic_order": "none"}, "notes_on_the_results": {"notes": ["VASP then ran HSE06 on two of the defect's structures and on the perfect cell, with the atoms held. Those are the states that were stable in r²SCAN or might become so, and the hybrid hasn't tested any other charge. The valence-band top is the perfect cell's highest level, moved by r²SCAN's step from its k-point to the true top, and the gap of 1.7 eV is HSE06's by our DFT code.", "As the Fermi level rises through the gap, the defect's charge goes from +1 to 0. (+1/0) is shallow: no deeper state of its electron was found, and a hydrogen-like model with a calculated band mass of 0.41 free-electron masses binds it by under 0.01 eV. No negative state was found to be stable in the gap.", "Counting from the valence-band top, the study from r²SCAN's energies, in the same gap, has (+1/0) shallow, under 0.01 eV from the conduction-band bottom by a hydrogen-like model.", "At a charge of +1, it has 6 Ca at 2.42 Å, where N had 6 Ca at 2.39 Å.", "In HSE06 some of the charge is in a band at a charge of 0, so that state is left out.", "At a charge of −1 the extra electrons spread widely from each of the search's usual starting structures that settled in PBEsol, whose conduction band lies too low. So four distorted starting structures were relaxed again at a k-point where that band lies 0.46 eV higher. None gave a settled structure with those electrons localised in the gap. A DX centre isn't ruled out.", "These further numbers aren't settled. A state at a charge of 0 isn't counted, since some of the charge is in a band. If it is counted, then by HSE06's own states, at +1 and 0, (+1/0) lies 0.16 eV inside the conduction band. The energy of so spread an electron depends on the cell. At its one k-point, the perfect crystal's lowest empty level lies 0.38 eV above the conduction-band bottom, and the electron gains up to 0.10 eV by exchange with itself."], "on_the_method": {"known_error": "Twenty donors' levels were 0.13 eV from measured ones on average, but the eight deeper than 0.1 eV were 0.3 off and the worst 1.2."}}, "run_times": {"this_property": ["Our DFT code, r²SCAN single point (20 atoms, 24 k-points): 12 s on 4 vCPUs (Intel Xeon).", "Our DFT code, HSE06 single point (20 atoms, 32 k-points): 69 s on 32 vCPUs (Intel Xeon).", "Our DFT code, r²SCAN single point with band energies (20 atoms, 54 k-points, bands at 4 k-points): 23 s on 4 vCPUs (Intel Xeon).", "Our DFT code, r²SCAN DFPT Γ-point phonons, permittivity and Born charges with their ground state (20 atoms, 72 k-points, further k-points of its own for the field's response): 3.4 min on 16 vCPUs (AMD EPYC).", "pydefect, finite-size charge corrections, 10 runs: 2 to 3 s each on 4 vCPUs (AMD EPYC), summing to 26 s.", "Its runs, timed or not, include those on the perfect crystal, and the semilocal search for the defect's structures."]}}